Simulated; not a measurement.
{"formula": "BiRhTiO6", "space_group": "P312", "property": "electric field gradients and quadrupole couplings", "method": {"name": "r²SCAN", "program": "dft", "known_error": "In our tests on 74 crystals, 83 quadrupole couplings of various elements lay typically 10% from the measured ones, and within 25% four times in five, though small ones can be far off."}, "notes": ["The gradients are for atoms at rest. Vzz is the tensor's principal value of largest size. A coupling is the size of eQVzz/h, for the isotope's tabulated quadrupole moment Q (Stone, IAEA, INDC(NDS)-0833, 2021, and for Bi arXiv:2503.19488). The gradients are calculated with harder PAW data than usual, which can change the gradients at elements other than Bi by about a tenth.", "Spin–orbit coupling is left out, which can move the gradients at and beside Bi. In our tests it moved some heavy elements' by next to nothing, and Bi's in Bi₂Se₃ by over half."], "caution": "Some of these results are doubtful; see the notes after them.", "structure": {"cell": {"a": 5.068, "c": 4.763}, "sites": [["Bi", "1a", 0, 0, 0], ["Rh", "1d", "1/3", "2/3", 0.5], ["Ti", "1f", "2/3", "1/3", 0.5], ["O", "6l", 0.3571, 0.0052, 0.73]], "relaxed_in": "r²SCAN", "starting_structure": "a calculated one from the Alexandria database"}, "values": {"sites": {"Bi": {"Vzz_1e21_V_per_m2": -7.83, "asymmetry": 0.0, "Vzz_axis": "along c", "isotope": "209Bi", "quadrupole_coupling_size_MHz": 79.9, "highest_NQR_line_MHz": 13.3}, "Rh": {"Vzz_1e21_V_per_m2": -1.8, "asymmetry": 0.0}, "Ti": {"Vzz_1e21_V_per_m2": -0.09, "asymmetry": 0.0, "isotope": "49Ti", "quadrupole_coupling_size_MHz": 0.53, "highest_NQR_line_MHz": 0.114}, "O": {"Vzz_1e21_V_per_m2": 9.56, "asymmetry": 0.89, "isotope": "17O", "quadrupole_coupling_size_MHz": 5.92, "highest_NQR_line_MHz": 1.59}}}, "ground_state": {"method": "r²SCAN", "program": "dft", "energy_above_hull_meV_per_atom": 82, "magnetic_order": "none"}, "notes_on_the_results": {"notes": ["By Löwdin's projections, Bi's p orbital along the axis of Vzz holds 0.54 electrons, and the two across it 0.51 each on average. These counts move charge from anions to cations, so they compare only between sites with like neighbours, and to about 0.03 electron. In our tests an imbalance of under 0.2 electron followed the gradient poorly.", "At Rh, Ti and O, a coarser mesh of k-points may change the gradient by up to a quarter, or by 0.04 × 10²¹ V/m² where it is small.", "Where the asymmetry is near 1, Vzz's sign and axis say little."]}, "run_times": {"this_property": ["r²SCAN single point with electric field gradients, 2 runs (9 atoms, 800 eV cutoff): 29 s (2,366 k-points) and 38 s (4,352 k-points) on 16 vCPUs (AMD EPYC).", "r²SCAN single point (9 atoms, 1,100 k-points): 37 s on 4 vCPUs (AMD EPYC).", "Together these used 20 vCPU-minutes."]}}